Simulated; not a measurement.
{"formula": "Pd2PtCu5", "space_group": "I4/mmm", "property": "Bader charges", "method": {"name": "r²SCAN, with Bader's analysis of the density", "program": "our DFT code", "known_error": "In our tests on over 100 crystals, our DFT code's and VASP's mean charges of an element differed by 0.01 e in the median, and by about 0.3 e at most, in perchlorates, where our DFT code's match a calculation with all the electrons."}, "notes": ["A Bader charge is not an oxidation state: in a salt it's usually smaller, and in an alloy it also counts how the atoms share the space.", "Our own script averages the atoms' charges, and gives any maximum of the density on a bond between two like atoms of a non-metal or metalloid to those atoms.", "Electrons between the atoms, as in an electride, count as an atom's unless the density has a maximum there.", "The values leave out spin–orbit coupling."], "values": {"mean_charges_e": {"Pd": -0.25, "Pt": -0.68, "Cu": 0.24}, "mean_basin_volumes_Å3": {"Pd": 15.3, "Pt": 17.9, "Cu": 10.9}}, "structure": {"cell": {"a": 3.823, "c": 14.113}, "sites": [["Pd", "4e", 0, 0, 0.2497], ["Pt", "2a", 0, 0, 0], ["Cu", "2b", 0, 0, 0.5], ["Cu", "8g", 0, 0.5, 0.1224]], "relaxed_in": "r²SCAN", "starting_structure": "a calculated one from the Alexandria database"}, "ground_state": {"method": "r²SCAN", "program": "our DFT code", "energy_above_hull_meV_per_atom": 10, "magnetic_order": "none"}, "run_times": {"this_property": ["Our DFT code, r²SCAN single point with Bader charges (8 atoms, 972 k-points): 27 s on 4 vCPUs (AMD EPYC)."]}}